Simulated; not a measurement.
{"subject": "A step of wet etching: the In–O bond of In(OH)₂(H₂O)–OSn(OH)₃, attacked in water by H₃PO₄, with 3 further water molecules", "context": "The cluster is a free molecule that stands for one site of an oxide of In, Ga, Zn or Sn, such as IGZO or ITO, with no lattice to hold it. A metal starts with at most four neighbours here, fewer than it has in many solids, and so may react far more easily than its film. Its levels include its uptake of water, which is taken to be fast, so they aren't like for like with a nonmetal's. It can take up only the case's own few waters, which it shares with any second metal, so it may still have too few. The etchant is met in hot phosphoric acid. Clusters and etchants are crossed systematically, so this needn't be a workable etch, and one step's rate isn't a film's etch rate.", "cluster_smiles": "[OH][Sn]([OH])([OH])[O:2][In:1]([OH])([OH])<-[OH2]", "etchant_smiles": "[OH:3]P(O)(O)=O", "numbered_atoms": "1 is the centre, 2 leaves it, and 3 or an atom like it attacks. Protons on N, O, S and halogens are free to move, so the names are of the starting forms.", "total_charge": 0, "method": {"search": "A learned potential (OrbMol-v2), with a correction for the solvent that we fitted to DFT, searched at random for the complexes, intermediates and saddles, with protons passing directly or by way of the other molecules. It kept only paths on which the named etchant breaks the named bond, though a water may bind the centre too, and which leave the cluster's other bonds whole. So an attack by another of the molecules, on another bond or on a capping group may be faster. It also left out structures with a further bridge to a metal, which can be much lower. Most of that search ran on a quicker network that we taught to copy the potential, which then refined the lowest. A second search tried more of the waters on each metal, and other ways of sharing them and their protons, at the minima and saddles of the likelier paths, and a third did so again at those that then seemed to decide the barrier. DFT converged those that seemed clearly lower, and ωB97M-V chose among them. B3LYP-D4 binds each of a metal's ligands about 10 kJ/mol more weakly than ωB97M-V. That, and its liking for H₃O⁺, were then allowed for in choosing those forms, the paths and the side wells. All structures are closed shells, so no path by way of radicals, or of the solid's own electrons and holes, was searched.", "structures_and_vibrations": "B3LYP-D4 in PySCF, in a C-PCM continuum of water with SMD's radii (but at least 2 Å for metals), then converged the lowest candidates, followed each saddle downhill to both its ends by relaxations in short steps, and gave the vibrations, by differences of its forces. Its basis is def2-SVP on H to F, and def2-TZVP on heavier atoms without the main groups' f functions, with diffuse functions on N, chalcogens and halogens. Every structure, vibration and energy here is from DFT or beyond. ", "energies": "Final energies are single points by PySCF, in the def2-TZVPD basis with density fitting, in SMD's continuum of water at 25 °C, with SMD18's radii for Br and I and at least 2 Å for each metal. Elements past Kr have def2's scalar-relativistic core potentials, and there is no other relativity, no spin–orbit coupling and no counterpoise correction. The second continuum is C-PCM, with 1.2 times the van der Waals radii (1.32 Å for H, and at least 2.4 Å for metals) and no surface tensions. The values in a vacuum are on the same structures. There most ions with two or more negative charges don't bind their last electrons, which only the basis holds in. CCSD(T) is a composite estimate of its basis limit in a vacuum, with ωB97M-V's solvation energy added: Hartree–Fock in quadruple zeta, MP2's correlation extrapolated from triple and quadruple zeta (both by PySCF), and Psi4's DLPNO-CCSD(T) less its local MP2 in triple zeta, with its normal cut-offs, but for a tight one on pairs and looser ones on triples. The bases are jun-cc-pV(n+d)Z for H, B to F and Al to Cl, cc-pwCVnZ for the d block, and aug-cc-pwCVnZ less its highest diffuse shell for the heavier p block, with core potentials from Cu on. The d block's outer cores and the heavier p block's d shells are correlated, and other cores are frozen. On 14 small reactions of ours, the local approximation was 0.014 eV (0.6% of their mean size) from canonical CCSD(T) on average, and at most 0.04 eV (3%), and bound every complex a little too weakly.", "charges_and_bond_orders": "Charges, Wiberg's bond orders (both in intrinsic atomic orbitals) and frontier levels are ωB97M-V's in SMD. Atoms are numbered by their lines in that point's own structure, and angles are in degrees.", "free_energies": "A free energy adds to each method's energy the zero-point and thermal terms of a rigid rotor and harmonic oscillator, with Grimme's free-rotor entropy for soft modes, at 1 mol/L. Each state is the lowest arrangement that was found for it, with no symmetry number or entropy of conformers, so values are for one bond. Changes of conformer and of hydrogen bonds, the moves of protons away from an intermediate's centre or within the reactants' and products' complexes, and a metal's uptake of water are all taken to be fast.", "barriers_and_rates": "The barrier is the largest rise in free energy along the path, from the separate reactants, their complex, or any intermediate that is reached before that rise's top. B3LYP-D4, with estimated thermal terms, judges which minima off the path are so reached. But where such a minimum seemed deep enough to raise the barrier, and its way in lay within about 30 kJ/mol of that top, ωB97M-V at 25 °C settles it for all methods. Every method's barrier is along the path that is lowest by ωB97M-V, which needn't be its own lowest. Rates are Eyring's, with no tunnelling or recrossing. The continuum is that of pure water at 25 °C at every temperature, which is a rough stand-in for a hot or concentrated bath, and its own entropy is counted in the energy. Bringing molecules together costs a gas's entropy here, so a barrier from the separate reactants probably grows too fast with temperature, by roughly 15 kJ/mol in 100 K, and these rates give no reliable activation energy."}, "known_errors": "These calculations missed their check against measurements, in every method. On 31 measured rates of molecules in water, ωB97M-V's barriers are 13 kJ/mol (17%) off on average, which is over a hundredfold in rate. It orders 49 of 53 clearly different pairs of molecules' rates rightly, but its differences are about as far off as the measured ones are large. Against 19 etch rates of Si, Ge and their compounds, each taken as one site's barrier, it's 27 kJ/mol (30%) off, and orders only 16 of 21 clear pairs rightly, so it doesn't predict selectivities. Its 22 activation energies are 30 kJ/mol (51%) too low on average. No molecule tested an oxidation, fluoride's attack on Si, or any bond of Si or Ge but Si–O, and nothing tested HfO₂, ZrO₂, a low-k film or any III–V compound but AlN. For metals, ωB97M-V's barriers are 15 kJ/mol (29%) too low on average for eight exchanges on dissolved Al and Ga. Against nine etch rates of metals' oxides they are 44 (54%) too low, and order only 8 of 14 clear pairs rightly. In our own tests, three new searches in place of the one, with an earlier and less thorough way of following them up, moved 102 barriers by 4 kJ/mol (6%) on average, 13 of them by over 10, and by at most 26. Converging and vibrating the structures again in a triple-zeta basis on every atom moved 21 smaller cases' barriers by 1.2 kJ/mol (1.4%) on average, and by at most 4. The forces leave out the grid's response. Adding it, on a finer grid, moved 34 structures' free energies by 0.3 kJ/mol on average (0.4% of a typical barrier), and by at most 3.", "separate_reactants": {"about": "The zero of every level is the cluster alone at 1 mol/L, and the etchant together with its waters at 1 mol/L, each in the continuum. Its metal has taken up no more water there, so the other levels include any that it then binds.", "cluster": {"centre": "In2", "centre's_charge": 1.65, "centre's_neighbours": [{"atoms": "In2–O5", "group": "O(Sn), which leaves", "length_ang": 2.065, "bond_order": 0.54, "charge": -1.06, "hydrogen_bonds_accepted": 0}, {"atoms": "In2–O1", "group": "OH", "length_ang": 2.043, "bond_order": 0.62, "charge": -0.99, "hydrogen_bonds_accepted": 0, "angle_from_the_leaving_atom": 113}, {"atoms": "In2–O3", "group": "OH", "length_ang": 2.045, "bond_order": 0.61, "charge": -0.99, "hydrogen_bonds_accepted": 0, "angle_from_the_leaving_atom": 114}, {"atoms": "In2–O4", "group": "OH₂", "length_ang": 2.231, "bond_order": 0.3, "charge": -0.74, "hydrogen_bonds_accepted": 0, "angle_from_the_leaving_atom": 101}], "highest_filled_eV": -10.721, "lowest_empty_eV": -0.364}, "etchant_with_its_waters": {"molecules": "H₃PO₄ + 3 H₂O", "highest_filled_eV": -11.023, "imaginary_modes_counted_as_real_per_cm": ["14i"]}}, "mechanism": "binding first: the metal takes a new group, beside its waters or in place of one, and the bond breaks afterwards", "lowest_path_found": [{"point": "the reactants' complex", "molecules": "InSnH₁₄O₁₀⁺ + H₂PO₄⁻", "free_energy_at_25_C_kJ_per_mol": {"ωB97M-V": -112.0, "PBE0-D3(BJ)": -101.8, "r²SCAN-D4": -122.1, "LC-ωPBE-D3(BJ)": -108.8, "ωB97M-V in C-PCM": -110.0}, "energy_without_thermal_terms_by_ωB97M-V_kJ_per_mol": -202.5, "centre": "In6", "centre's_charge": 1.61, "centre's_neighbours": [{"atoms": "In6–O5", "group": "OH(Sn), which leaves", "length_ang": 2.154, "bond_order": 0.39, "charge": -0.88, "hydrogen_bonds_accepted": 0}, {"atoms": "In6–O7", "group": "OH₂", "length_ang": 2.245, "bond_order": 0.3, "charge": -0.74, "hydrogen_bonds_accepted": 0, "angle_from_the_leaving_atom": 87}, {"atoms": "In6–O8", "group": "OH", "length_ang": 2.06, "bond_order": 0.59, "charge": -1.0, "hydrogen_bonds_accepted": 0, "angle_from_the_leaving_atom": 174}, {"atoms": "In6–O9", "group": "OH₂", "length_ang": 2.255, "bond_order": 0.3, "charge": -0.74, "hydrogen_bonds_accepted": 0, "angle_from_the_leaving_atom": 87}, {"atoms": "In6–O15", "group": "OH₂", "length_ang": 2.25, "bond_order": 0.29, "charge": -0.74, "hydrogen_bonds_accepted": 0, "angle_from_the_leaving_atom": 90}, {"atoms": "In6–O17", "group": "OH₂", "length_ang": 2.293, "bond_order": 0.26, "charge": -0.71, "hydrogen_bonds_accepted": 0, "angle_from_the_leaving_atom": 83}]}, {"point": "saddle 1", "what": "Between the two ends of its descents, In6–O12 forms.", "unstable_mode_per_cm": "81i", "that_mode_mostly_changes": ["In6–O12"], "free_energy_at_25_C_kJ_per_mol": {"ωB97M-V": -107.4, "PBE0-D3(BJ)": -94.1, "r²SCAN-D4": -119.5, "LC-ωPBE-D3(BJ)": -105.4, "ωB97M-V in C-PCM": -115.8}, "energy_without_thermal_terms_by_ωB97M-V_kJ_per_mol": -195.3, "centre": "In6", "centre's_charge": 1.62, "centre's_neighbours": [{"atoms": "In6–O5", "group": "OH(Sn), which leaves", "length_ang": 2.12, "bond_order": 0.41, "charge": -0.86, "hydrogen_bonds_accepted": 0}, {"atoms": "In6–O7", "group": "OH", "length_ang": 2.05, "bond_order": 0.62, "charge": -0.99, "hydrogen_bonds_accepted": 0, "angle_from_the_leaving_atom": 115}, {"atoms": "In6–O8", "group": "OH₂", "length_ang": 2.226, "bond_order": 0.3, "charge": -0.72, "hydrogen_bonds_accepted": 0, "angle_from_the_leaving_atom": 137}, {"atoms": "In6–O9", "group": "OH₂", "length_ang": 2.208, "bond_order": 0.33, "charge": -0.74, "hydrogen_bonds_accepted": 0, "angle_from_the_leaving_atom": 90}, {"atoms": "In6–O12", "group": "O(P)", "length_ang": 2.837, "bond_order": 0.1, "charge": -1.0, "hydrogen_bonds_accepted": 2, "angle_from_the_leaving_atom": 76}, {"atoms": "In6–O15", "group": "OH₂", "length_ang": 2.213, "bond_order": 0.33, "charge": -0.74, "hydrogen_bonds_accepted": 0, "angle_from_the_leaving_atom": 88}]}, {"point": "intermediate 1", "what": "an intermediate with the bond whole, and a new group other than water on the metal", "molecules": "InSnH₁₆PO₁₄", "free_energy_at_25_C_kJ_per_mol": {"ωB97M-V": -142.3, "PBE0-D3(BJ)": -122.0, "r²SCAN-D4": -151.8, "LC-ωPBE-D3(BJ)": -137.8, "ωB97M-V in C-PCM": -137.1}, "energy_without_thermal_terms_by_ωB97M-V_kJ_per_mol": -237.5, "centre": "In6", "centre's_charge": 1.62, "centre's_neighbours": [{"atoms": "In6–O5", "group": "OH(Sn), which leaves", "length_ang": 2.154, "bond_order": 0.39, "charge": -0.88, "hydrogen_bonds_accepted": 0}, {"atoms": "In6–O7", "group": "OH₂", "length_ang": 2.234, "bond_order": 0.3, "charge": -0.7, "hydrogen_bonds_accepted": 0, "angle_from_the_leaving_atom": 170}, {"atoms": "In6–O8", "group": "OH₂", "length_ang": 2.214, "bond_order": 0.32, "charge": -0.75, "hydrogen_bonds_accepted": 0, "angle_from_the_leaving_atom": 86}, {"atoms": "In6–O9", "group": "OH₂", "length_ang": 2.248, "bond_order": 0.29, "charge": -0.7, "hydrogen_bonds_accepted": 0, "angle_from_the_leaving_atom": 89}, {"atoms": "In6–O12", "group": "O(P)", "length_ang": 2.102, "bond_order": 0.47, "charge": -1.04, "hydrogen_bonds_accepted": 0, "angle_from_the_leaving_atom": 92}, {"atoms": "In6–O17", "group": "OH₂", "length_ang": 2.224, "bond_order": 0.31, "charge": -0.74, "hydrogen_bonds_accepted": 0, "angle_from_the_leaving_atom": 100}]}, {"point": "saddle 2", "what": "Between the two ends of its descents, In6–O5 breaks.", "unstable_mode_per_cm": "73i", "that_mode_mostly_changes": ["O5–In6"], "free_energy_at_25_C_kJ_per_mol": {"ωB97M-V": -99.5, "PBE0-D3(BJ)": -85.0, "r²SCAN-D4": -111.1, "LC-ωPBE-D3(BJ)": -96.3, "ωB97M-V in C-PCM": -110.2}, "energy_without_thermal_terms_by_ωB97M-V_kJ_per_mol": -191.6, "centre": "In6", "centre's_charge": 1.62, "centre's_neighbours": [{"atoms": "In6–O5", "group": "OH(Sn), which leaves", "length_ang": 2.939, "bond_order": 0.09, "charge": -0.88, "hydrogen_bonds_accepted": 1}, {"atoms": "In6–O8", "group": "OH₂", "length_ang": 2.182, "bond_order": 0.35, "charge": -0.74, "hydrogen_bonds_accepted": 0, "angle_from_the_leaving_atom": 76}, {"atoms": "In6–O9", "group": "OH", "length_ang": 2.047, "bond_order": 0.62, "charge": -0.99, "hydrogen_bonds_accepted": 0, "angle_from_the_leaving_atom": 153}, {"atoms": "In6–O12", "group": "O(P)", "length_ang": 2.105, "bond_order": 0.45, "charge": -1.03, "hydrogen_bonds_accepted": 0, "angle_from_the_leaving_atom": 72}, {"atoms": "In6–O15", "group": "OH₂", "length_ang": 2.249, "bond_order": 0.3, "charge": -0.73, "hydrogen_bonds_accepted": 0, "angle_from_the_leaving_atom": 106}, {"atoms": "In6–O17", "group": "OH₂", "length_ang": 2.231, "bond_order": 0.3, "charge": -0.74, "hydrogen_bonds_accepted": 0, "angle_from_the_leaving_atom": 57}]}, {"point": "the products' complex", "molecules": "InH₁₁PO₉⁺ + SnH₅O₅⁻", "free_energy_at_25_C_kJ_per_mol": {"ωB97M-V": -113.7, "PBE0-D3(BJ)": -99.4, "r²SCAN-D4": -126.4, "LC-ωPBE-D3(BJ)": -109.7, "ωB97M-V in C-PCM": -128.1}, "energy_without_thermal_terms_by_ωB97M-V_kJ_per_mol": -196.4, "centre": "In6", "centre's_charge": 1.59, "centre's_neighbours": [{"atoms": "In6–O5", "group": "OH(Sn), which leaves", "length_ang": 3.944, "bond_order": 0, "charge": -0.88, "hydrogen_bonds_accepted": 1}, {"atoms": "In6–O7", "group": "OH₂", "length_ang": 2.21, "bond_order": 0.32, "charge": -0.75, "hydrogen_bonds_accepted": 0}, {"atoms": "In6–O8", "group": "OH₂", "length_ang": 2.216, "bond_order": 0.31, "charge": -0.75, "hydrogen_bonds_accepted": 0}, {"atoms": "In6–O9", "group": "OH", "length_ang": 2.066, "bond_order": 0.58, "charge": -1.0, "hydrogen_bonds_accepted": 0}, {"atoms": "In6–O12", "group": "O(P)", "length_ang": 2.183, "bond_order": 0.36, "charge": -1.0, "hydrogen_bonds_accepted": 0}, {"atoms": "In6–O15", "group": "OH₂", "length_ang": 2.294, "bond_order": 0.27, "charge": -0.72, "hydrogen_bonds_accepted": 0}, {"atoms": "In6–O17", "group": "OH₂", "length_ang": 2.267, "bond_order": 0.28, "charge": -0.74, "hydrogen_bonds_accepted": 0}]}], "barrier": {"at_25_C_kJ_per_mol": {"ωB97M-V": 42.9, "PBE0-D3(BJ)": 36.9, "r²SCAN-D4": 40.7, "LC-ωPBE-D3(BJ)": 41.5, "ωB97M-V in C-PCM": 27.0}, "range_over_the_methods_kJ_per_mol": 15.9, "that_range_as_percent_of_ωB97M-V's_barrier": 37, "by_ωB97M-V_it_runs": "from intermediate 1 to saddle 2", "its_parts_by_ωB97M-V_kJ_per_mol": {"energy_in_a_vacuum": -136.4, "the_continuum": 182.3, "zero_point_energy": -4.0, "thermal_enthalpy": -1.8, "minus_T_times_entropy": 2.7}, "the_same_rise_by_the_structures'_B3LYP-D4_kJ_per_mol": 48.2}, "rates": [{"celsius": 25, "barrier_by_ωB97M-V_kJ_per_mol": 42.9, "log10_of_the_rate_per_second_with_1_mol_per_L_of_etchant": {"ωB97M-V": 5.3, "PBE0-D3(BJ)": 6.3, "r²SCAN-D4": 5.7, "LC-ωPBE-D3(BJ)": 5.5, "ωB97M-V in C-PCM": 8.1}}, {"celsius": 80, "barrier_by_ωB97M-V_kJ_per_mol": 43.4, "log10_of_the_rate_per_second_with_1_mol_per_L_of_etchant": {"ωB97M-V": 6.4, "PBE0-D3(BJ)": 7.3, "r²SCAN-D4": 6.8, "LC-ωPBE-D3(BJ)": 6.6, "ωB97M-V in C-PCM": 8.8}}, {"celsius": 160, "barrier_by_ωB97M-V_kJ_per_mol": 44.4, "log10_of_the_rate_per_second_with_1_mol_per_L_of_etchant": {"ωB97M-V": 7.6, "PBE0-D3(BJ)": 8.3, "r²SCAN-D4": 7.9, "LC-ωPBE-D3(BJ)": 7.8, "ωB97M-V in C-PCM": 9.5}}], "other_minima": [{"point": "intermediate 2", "what": "an intermediate with the bond whole, and a new group other than water on the metal", "molecules": "InSnH₁₄PO₁₃ + H₂O", "free_energy_at_25_C_kJ_per_mol": {"ωB97M-V": -94.9, "PBE0-D3(BJ)": -83.9, "r²SCAN-D4": -105.6, "LC-ωPBE-D3(BJ)": -92.0, "ωB97M-V in C-PCM": -95.7}, "energy_without_thermal_terms_by_ωB97M-V_kJ_per_mol": -187.2, "centre": "In6", "centre's_charge": 1.6, "centre's_neighbours": [{"atoms": "In6–O5", "group": "OH(Sn), which leaves", "length_ang": 2.141, "bond_order": 0.41, "charge": -0.88, "hydrogen_bonds_accepted": 0}, {"atoms": "In6–O7", "group": "OH₂", "length_ang": 2.223, "bond_order": 0.31, "charge": -0.74, "hydrogen_bonds_accepted": 0, "angle_from_the_leaving_atom": 85}, {"atoms": "In6–O8", "group": "OH", "length_ang": 2.072, "bond_order": 0.55, "charge": -0.94, "hydrogen_bonds_accepted": 1, "angle_from_the_leaving_atom": 175}, {"atoms": "In6–O9", "group": "OH₂", "length_ang": 2.269, "bond_order": 0.28, "charge": -0.71, "hydrogen_bonds_accepted": 0, "angle_from_the_leaving_atom": 85}, {"atoms": "In6–O12", "group": "OH(P)", "length_ang": 2.295, "bond_order": 0.26, "charge": -0.85, "hydrogen_bonds_accepted": 0, "angle_from_the_leaving_atom": 86}, {"atoms": "In6–O17", "group": "OH₂", "length_ang": 2.253, "bond_order": 0.29, "charge": -0.73, "hydrogen_bonds_accepted": 0, "angle_from_the_leaving_atom": 93}]}], "ways_into_side_wells": [{"from": "intermediate 1", "to": "intermediate 2", "point": "saddle 3", "what": "Between the two ends of its descents, H26 moves from O1 to O12.", "unstable_mode_per_cm": "552i", "that_mode_mostly_changes": ["O1–H26", "O12–H26"], "free_energy_at_25_C_kJ_per_mol": {"ωB97M-V": -96.8, "PBE0-D3(BJ)": -89.6, "r²SCAN-D4": -113.1, "LC-ωPBE-D3(BJ)": -96.4, "ωB97M-V in C-PCM": -103.0}, "energy_without_thermal_terms_by_ωB97M-V_kJ_per_mol": -175.3, "note": "By ωB97M-V, with the thermal terms, it lies under a neighbouring minimum, and so is no barrier from that side.", "centre": "In6", "centre's_charge": 1.6, "centre's_neighbours": [{"atoms": "In6–O5", "group": "OH(Sn), which leaves", "length_ang": 2.219, "bond_order": 0.32, "charge": -0.86, "hydrogen_bonds_accepted": 0}, {"atoms": "In6–O7", "group": "OH₂", "length_ang": 2.226, "bond_order": 0.31, "charge": -0.75, "hydrogen_bonds_accepted": 0, "angle_from_the_leaving_atom": 89}, {"atoms": "In6–O8", "group": "OH₂", "length_ang": 2.208, "bond_order": 0.32, "charge": -0.74, "hydrogen_bonds_accepted": 0, "angle_from_the_leaving_atom": 169}, {"atoms": "In6–O9", "group": "OH₂", "length_ang": 2.281, "bond_order": 0.27, "charge": -0.72, "hydrogen_bonds_accepted": 0, "angle_from_the_leaving_atom": 86}, {"atoms": "In6–O12", "group": "OH(P)", "length_ang": 2.25, "bond_order": 0.3, "charge": -0.9, "hydrogen_bonds_accepted": 0, "angle_from_the_leaving_atom": 84}, {"atoms": "In6–O17", "group": "OH", "length_ang": 2.062, "bond_order": 0.59, "charge": -1.0, "hydrogen_bonds_accepted": 0, "angle_from_the_leaving_atom": 98}], "other_changing_bonds": [{"atoms": "O1–H26", "length_ang": 1.272, "bond_order": 0.36}, {"atoms": "O12–H26", "length_ang": 1.152, "bond_order": 0.47}]}, {"from": "the reactants' complex", "to": "intermediate 2", "point": "saddle 4", "what": "Between the two ends of its descents, In6–O12 forms.", "unstable_mode_per_cm": "45i", "that_mode_mostly_changes": ["In6–O12"], "free_energy_at_25_C_kJ_per_mol": {"ωB97M-V": -73.4, "PBE0-D3(BJ)": -69.7, "r²SCAN-D4": -87.2, "LC-ωPBE-D3(BJ)": -71.8, "ωB97M-V in C-PCM": -66.8}, "energy_without_thermal_terms_by_ωB97M-V_kJ_per_mol": -171.8, "centre": "In6", "centre's_charge": 1.64, "centre's_neighbours": [{"atoms": "In6–O5", "group": "OH(Sn), which leaves", "length_ang": 2.183, "bond_order": 0.36, "charge": -0.86, "hydrogen_bonds_accepted": 0}, {"atoms": "In6–O7", "group": "OH", "length_ang": 2.037, "bond_order": 0.64, "charge": -0.98, "hydrogen_bonds_accepted": 0, "angle_from_the_leaving_atom": 106}, {"atoms": "In6–O8", "group": "OH₂", "length_ang": 2.239, "bond_order": 0.31, "charge": -0.73, "hydrogen_bonds_accepted": 0, "angle_from_the_leaving_atom": 156}, {"atoms": "In6–O9", "group": "OH₂", "length_ang": 2.182, "bond_order": 0.34, "charge": -0.74, "hydrogen_bonds_accepted": 0, "angle_from_the_leaving_atom": 89}, {"atoms": "In6–O12", "group": "OH(P)", "length_ang": 3.108, "bond_order": 0.06, "charge": -0.87, "hydrogen_bonds_accepted": 1, "angle_from_the_leaving_atom": 85}, {"atoms": "In6–O17", "group": "OH₂", "length_ang": 2.186, "bond_order": 0.35, "charge": -0.74, "hydrogen_bonds_accepted": 0, "angle_from_the_leaving_atom": 88}]}], "net_reaction": {"about": "That bond's reaction with the neutral reagent, between separate molecules in the continuum with no explicit water, each at 1 mol/L but for water, which is pure. Against eight measured equilibria, ωB97M-V's net reactions are 28 kJ/mol (109%) too favourable for the four in which HF replaces a borate's OH, and 6 (47%) off on average for the rest.", "smiles": "O=P(O)(O)O + [OH][In]([OH])(<-[OH2])[O][Sn]([OH])([OH])[OH] >> O=P(O)(O)[O][In]([OH])([OH])<-[OH2] + [OH][Sn]([OH])([OH])[OH]", "free_energy_at_25_C_kJ_per_mol": {"ωB97M-V": -45.0, "PBE0-D3(BJ)": -45.0, "r²SCAN-D4": -43.3, "LC-ωPBE-D3(BJ)": -45.5, "CCSD(T)": -40.7, "ωB97M-V in C-PCM": -33.8}, "energy_without_thermal_terms_by_ωB97M-V_kJ_per_mol": -41.7}, "starts_in_the_search": 10971, "series": ["In(OH)₂(H₂O) bound to a metal through O, in which what changes is the group that leaves", "In(OH)₂(H₂O)–OSn(OH)₃ with each etchant"], "structures_ang": {"the separate cluster": ["O 2.135 0.627 2.503", "In 0.316 -0.018 1.835", "O -1.032 -0.760 3.182", "O 0.867 -1.789 0.595", "O -0.501 1.229 0.406", "Sn -0.664 0.874 -1.496", "O 0.386 2.025 -2.724", "O -2.467 1.193 -2.258", "O -0.155 -1.062 -1.714", "H 2.230 0.404 3.443", "H -1.922 -0.691 2.802", "H 0.567 -1.637 -0.353", "H 1.827 -1.939 0.563", "H 1.318 2.087 -2.452", "H -3.153 0.721 -1.757", "H 0.247 -1.264 -2.576"], "the reactants' complex": ["O 0.282 3.759 1.427", "Sn 0.609 1.884 0.736", "O -1.398 1.531 0.741", "O 1.579 2.436 -0.947", "O 0.782 -0.055 -0.047", "In -0.044 -0.882 -1.857", "O 0.748 0.934 -2.912", "O -0.699 -1.851 -3.552", "O -0.736 -2.619 -0.597", "O -0.094 -0.369 3.799", "P -0.899 -1.415 2.894", "O -2.102 -0.579 2.242", "O -1.501 -2.447 3.785", "O 0.026 -1.888 1.782", "O -1.939 0.279 -1.504", "O 1.542 1.245 2.414", "O 2.007 -1.894 -2.015", "H 1.116 4.186 1.682", "H -1.916 2.310 1.003", "H 1.588 3.402 -1.053", "H 1.467 0.731 -3.532", "H -0.743 -1.222 -4.288", "H -1.691 -2.779 -0.664", "H -0.541 -2.435 0.377", "H -1.859 0.792 -0.644", "H 0.601 -0.703 0.686", "H 0.513 0.247 3.291", "H 1.124 1.584 -2.236", "H -1.825 0.199 1.679", "H -2.722 -0.289 -1.416", "H 2.255 0.622 2.194", "H 1.969 -2.825 -2.291", "H 2.498 -1.888 -1.176"], "saddle 1": ["O -0.452 0.852 1.714", "Sn -1.795 1.507 0.045", "O -0.383 3.016 -0.025", "O -2.967 2.364 1.468", "O -0.509 0.375 -1.230", "In 1.589 0.073 -1.281", "O 2.523 0.751 -2.975", "O 3.110 -0.934 -0.006", "O 1.895 1.874 -0.041", "O -0.034 -3.282 -0.376", "P -0.097 -2.577 0.950", "O 0.771 -1.327 1.048", "O -1.566 -2.238 1.394", "O 0.373 -3.651 2.042", "O 1.213 -1.922 -2.161", "O -2.756 -0.308 0.288", "O -2.899 2.172 -1.531", "H -0.951 0.692 2.531", "H 2.133 1.673 0.879", "H -2.761 3.307 1.557", "H 2.840 1.655 -2.826", "H 2.473 -1.265 0.682", "H 1.011 2.402 -0.005", "H -0.504 3.552 -0.825", "H 3.725 -0.329 0.444", "H 0.047 -0.006 1.509", "H -2.037 -1.429 0.932", "H 0.737 -2.527 -1.492", "H 2.027 -2.380 -2.425", "H -0.974 -0.411 -1.561", "H -3.633 -0.195 0.687", "H 0.395 -3.313 2.954", "H -2.543 1.829 -2.365"], "intermediate 1": ["O 1.483 3.504 1.366", "Sn 1.232 1.543 0.894", "O 2.954 1.015 1.842", "O -0.711 2.008 0.296", "O 0.761 -0.482 0.536", "In -0.383 -1.198 -1.143", "O -1.331 -2.226 -2.885", "O 1.305 -0.504 -2.395", "O 0.643 -3.188 -0.936", "O -2.744 0.530 1.245", "P -2.369 -1.020 1.493", "O -2.034 -1.623 0.088", "O -3.587 -1.670 2.079", "O -1.112 -1.041 2.375", "O 0.165 1.172 2.878", "O 2.016 1.548 -1.022", "O -1.329 0.699 -1.815", "H 2.364 3.652 1.743", "H 3.080 0.054 1.799", "H -0.897 2.956 0.382", "H -0.734 -2.366 -3.642", "H 1.659 0.333 -1.911", "H 0.046 -3.956 -0.967", "H 1.137 -3.270 -0.102", "H 2.042 -1.135 -2.437", "H 0.239 -0.826 1.307", "H -1.977 1.091 0.936", "H -2.103 -1.754 -3.242", "H 0.790 1.014 3.604", "H -0.404 0.335 2.806", "H 1.852 2.386 -1.481", "H -1.124 1.359 -1.067", "H -0.928 1.060 -2.622"], "saddle 2": ["O -2.695 -1.163 -0.847", "Sn -0.586 -1.942 -0.977", "O -1.101 -3.770 -0.261", "O 1.462 -2.137 -1.066", "O -0.382 -1.031 0.836", "In 1.509 1.157 1.355", "O -0.201 0.015 -1.931", "O 2.665 -0.284 0.195", "O 2.881 2.139 2.516", "O -2.595 0.819 0.826", "P -1.626 1.969 0.661", "O -0.440 1.892 1.660", "O -2.464 3.278 1.081", "O -1.096 2.149 -0.762", "O 1.499 2.443 -0.489", "O -1.016 -2.450 -2.889", "O 1.164 -0.515 2.790", "H -3.064 -0.928 -1.715", "H -1.015 -3.793 0.705", "H 1.753 -3.010 -0.759", "H -0.605 0.834 -1.487", "H 3.254 0.136 -0.453", "H 0.530 2.467 -0.751", "H 3.110 2.985 2.102", "H 2.169 -1.043 -0.307", "H -1.198 -0.574 1.114", "H -2.752 -0.334 -0.264", "H -0.480 0.031 -2.861", "H -1.953 4.103 1.039", "H 1.976 2.049 -1.239", "H -1.216 -3.397 -2.945", "H 1.953 -1.061 2.946", "H 0.559 -1.033 2.177"], "the products' complex": ["O -2.739 -1.703 -0.474", "Sn -0.774 -2.402 -0.316", "O -1.359 -4.330 -0.309", "O 1.257 -2.677 -0.111", "O -0.816 -1.828 1.641", "In 1.514 1.147 0.510", "O 2.508 -0.496 -0.584", "O 1.049 -0.169 2.231", "O 3.319 1.824 1.251", "O -2.623 0.532 -1.523", "P -1.446 1.403 -0.999", "O -0.412 0.513 -0.300", "O -2.026 2.291 0.228", "O -0.910 2.305 -2.068", "O 0.352 2.821 1.563", "O -0.352 -1.911 -2.227", "O 1.645 2.422 -1.359", "H -3.264 -2.286 -1.046", "H -0.592 -4.924 -0.322", "H 1.487 -2.945 0.793", "H 2.035 -1.392 -0.420", "H 1.814 -0.683 2.536", "H -0.594 2.797 1.293", "H 3.176 2.626 1.776", "H 0.306 -0.840 2.025", "H -1.686 -1.469 1.879", "H -2.733 -0.428 -1.064", "H 2.510 -0.361 -1.546", "H -2.614 3.017 -0.044", "H 0.358 2.719 2.530", "H -1.087 -1.409 -2.613", "H 0.729 2.517 -1.751", "H 1.967 3.321 -1.182"], "intermediate 2": ["O 2.084 4.007 0.422", "Sn 1.822 2.008 0.183", "O -0.006 2.159 1.080", "O 1.872 2.025 -1.841", "O 1.351 -0.028 -0.059", "In -0.367 -0.852 -1.035", "O 0.433 0.122 -2.867", "O -2.043 -1.754 -1.855", "O 0.926 -2.688 -1.357", "O -0.900 0.287 2.768", "P -0.370 -1.198 2.520", "O -0.976 -1.592 1.050", "O -0.981 -2.083 3.549", "O 1.120 -1.192 2.310", "O -3.362 -2.279 0.398", "O 3.466 1.533 1.221", "O -1.630 0.968 -0.622", "H 2.999 4.265 0.229", "H -0.187 3.059 1.397", "H 1.886 2.928 -2.198", "H 0.980 0.925 -2.582", "H -1.801 -2.561 -2.334", "H 0.451 -3.530 -1.246", "H 1.684 -2.732 -0.748", "H -3.030 -2.118 -0.534", "H 1.413 -0.480 0.831", "H -0.519 0.982 2.157", "H -0.262 0.450 -3.460", "H -1.960 -1.852 0.995", "H -4.054 -1.617 0.551", "H 3.596 0.571 1.250", "H -2.485 0.735 -0.226", "H -1.149 1.530 0.054"], "saddle 3": ["O 0.030 0.850 1.941", "Sn -1.559 1.983 1.122", "O -0.958 3.474 2.309", "O -3.095 2.921 0.191", "O -0.539 1.683 -0.638", "In 1.008 0.238 -1.302", "O -0.528 -0.747 -2.577", "O 2.541 -1.328 -1.576", "O 2.282 1.100 0.383", "O -1.601 -2.235 -0.806", "P -0.790 -2.240 0.470", "O 0.232 -0.994 0.413", "O -1.708 -1.911 1.725", "O -0.030 -3.497 0.783", "O 2.510 -3.421 -0.025", "O -2.756 0.481 1.730", "O 1.881 1.383 -2.778", "H -0.061 0.673 2.891", "H 2.642 1.971 0.146", "H -2.820 3.780 -0.168", "H -0.142 -1.273 -3.296", "H 2.596 -1.667 -2.484", "H 1.688 1.248 1.156", "H -1.556 4.235 2.223", "H 2.516 -2.138 -0.965", "H 0.123 -0.221 1.260", "H -2.168 -1.011 1.693", "H 1.577 -3.483 0.326", "H 3.070 -3.274 0.752", "H -1.016 2.076 -1.387", "H -3.668 0.589 1.415", "H -1.023 -1.399 -1.966", "H 1.321 2.152 -2.963"], "saddle 4": ["O -0.858 0.882 2.155", "Sn -1.385 1.949 0.518", "O 0.370 3.017 0.624", "O -2.556 3.571 0.516", "O -0.565 1.213 -1.243", "In 1.331 0.185 -1.580", "O 1.970 0.785 -3.418", "O 2.991 -1.246 -1.121", "O 2.227 1.374 0.015", "O 1.503 -2.904 0.282", "P 0.909 -2.321 1.557", "O 1.036 -0.733 1.376", "O -0.664 -2.595 1.610", "O 1.491 -2.788 2.848", "O -2.123 -1.666 -0.449", "O -3.004 0.724 0.248", "O 0.206 -1.686 -1.705", "H -1.601 0.341 2.469", "H 1.562 2.102 0.300", "H -2.013 4.376 0.549", "H 1.386 1.482 -3.753", "H 2.611 -1.945 -0.506", "H 2.251 0.754 0.772", "H 0.479 3.452 1.485", "H 3.735 -0.834 -0.652", "H 0.300 -0.161 1.766", "H -1.199 -2.268 0.833", "H -2.531 -0.778 -0.218", "H -2.843 -2.237 -0.755", "H -1.256 0.765 -1.761", "H -3.668 1.114 -0.343", "H 0.636 -2.323 -1.063", "H -0.729 -1.603 -1.356"]}, "run_times": ["search by a learned potential (OrbMol-v2) plus a model of solvation (33 atoms): 676 s on 32 vCPUs (AMD EPYC).", "convergence of saddles, with the descents to their ends, by B3LYP-D4 in C-PCM water, in PySCF, 8 runs (33 atoms): 1,156 to 3,166 s each on 16 vCPUs (AMD EPYC).", "relaxation of the lowest candidates by B3LYP-D4 in C-PCM water, in PySCF, 10 runs (33 atoms): 187 to 1,772 s each on 16 vCPUs (AMD EPYC, Intel Xeon).", "search by a learned potential (OrbMol-v2) plus a model of solvation, 7 runs (15 to 33 atoms): 76 to 1,614 s each on 16 vCPUs (AMD EPYC, Intel Xeon).", "vibrations by B3LYP-D4 in C-PCM water, in PySCF, 20 runs (33 atoms): 689 to 2,655 s each on 32 vCPUs (AMD EPYC, Intel Xeon).", "def2-TZVPD single points in PySCF, in four functionals in SMD water, and in ωB97M-V also in C-PCM and a vacuum, 13 runs (33 atoms): 668 to 1,360 s each on 16 vCPUs (AMD EPYC, Intel Xeon).", "relaxation of the lowest candidates by B3LYP-D4 in C-PCM water, in PySCF, 2 runs (15 to 16 atoms): 216 to 409 s each on 8 vCPUs (AMD EPYC, Intel Xeon).", "vibrations by B3LYP-D4 in C-PCM water, in PySCF, 4 runs (15 to 17 atoms): 212 to 333 s each on 16 vCPUs (AMD EPYC).", "relaxation of the lowest candidates by B3LYP-D4 in C-PCM water, in PySCF, 4 runs (8 to 17 atoms): 66 to 276 s each on 4 vCPUs (AMD EPYC, Intel Xeon).", "def2-TZVPD single points in PySCF, in four functionals in SMD water, and in ωB97M-V also in C-PCM and a vacuum, 6 runs (8 to 17 atoms): 89 to 436 s each on 4 vCPUs (AMD EPYC, Intel Xeon).", "search by a learned potential (OrbMol-v2) plus a model of solvation, 2 runs (8 to 9 atoms): 143 to 161 s each on 4 vCPUs (AMD EPYC).", "vibrations by B3LYP-D4 in C-PCM water, in PySCF, 2 runs (8 to 9 atoms): 79 to 149 s each on 4 vCPUs (AMD EPYC, Intel Xeon)."]}